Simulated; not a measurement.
{"film": "amorphous In₂O₃", "defect": "one added F", "series": "Added F atoms in amorphous In₂O₃, from site to site", "method": "Plane-wave PAW DFT in our DFT code, at the one k-point (¼, ¼, ¼) and at the film's own fixed lattice. r²SCAN found the structures, with the middle of a smooth cutoff at 330 eV in the searches and then at 540 eV. HSE06, DD-PBE0 and HISS are single points at those structures, at 510 eV. DD-PBE0 has 1/ε∞ = 0.243 of exact exchange, by the film's calculated ε∞, and HISS is a double range-separated hybrid. An even number of electrons was relaxed without spin, and then tested for a lower magnetic state in r²SCAN, but not in the hybrids. \"HSE06, relaxed\" is no single point, but has each structure converged again in HSE06. At each charge DFT relaxed starting structures about the site. Where a first round of those gave a form of the wanted sort, with an even number of electrons, a learned potential proposed more. The lowest form of that sort was taken, which needn't be the lowest in the cell. Where hops were searched, it then settled, step by step, into any lower minimum that it reaches with its charge kept, either over less than 0.2 eV or, if that minimum is no hop away, by a way no higher than its lowest hop. The film wasn't annealed about it. Only the ion F⁻ was searched, between the film's atoms or in the place of an O that it pushes out. The first starts lay within about 3.5 Å of the chosen O, and were followed wherever they relaxed to. A formation energy has the Fermi level at the same method's conduction edge, counts F from ½F₂ at rest, and has Kumagai and Oba's correction for a charge's images. The edges are from a 2×2×2 mesh through Γ. Electrons that spread over more than a quarter of the atoms are the band's, and give no value. Atoms' charges and spins, lengths and harmonic wavenumbers are r²SCAN's, the last with all but the defect's own atoms held. A free energy adds the ideal gases, those atoms' modes and an O₂'s spin states, less the chosen O's three modes for each O of the film that those atoms include or replace, and no other change in the film's vibrations or edges. To see whether the glass itself had relaxed, each of r²SCAN's forms was undone and relaxed, which can miss a gain. A form one hop away wasn't, and may include one. It's the end of a hop that was recorded, and others may end lower. In, Ga and Zn count as bonded to O, F or N within 2.65, 2.35 and 2.5 Å, and to Cl within 0.35 more. Two anions are bonded within 2.1 Å, or 2.3 with Cl. A metal's count of O leaves out an added O₂. Its bond to O is broken or made if it passes that length by 0.15 Å on both sides. Coordinates are in Å from the middle of the defect's anions, or from the O that has most of a lone hole, as are a form's distances to the chosen site and to other forms. The film's change leaves out any atom that is added or taken out, with its bonds.", "film's_making": "The film is modelled by 7 cubic, periodic and stoichiometric cells of 180 atoms, with no surface and no hydrogen of their own. A learned potential cooled each from a melt, at 30 K/ps from 1,900 to 700 K, at no pressure. Most compositions were cooled more slowly, but those like this one then tend to crystallise. 5 more of this film's cells were dropped for beginning to crystallise. r²SCAN relaxed the cells to zero pressure, though a cube keeps a shear stress of about 1 GPa, and aged them: it put a vacancy (neutral, and +2) or a proton at each O, or a hydride beside each metal atom, relaxed, undid that and relaxed again, and kept any form that was over 0.04 eV lower with no O–O or metal–metal bond. A wider search can still find lower ones. A sputtered or ALD film isn't made so, and its structure may differ.", "known_errors": "At 30 sites of ten such defects in three compositions, r²SCAN's search was repeated with up to twice the starts and other random shakes. Of their 55 forms, 51 kept their energy within 0.05 eV. The other four differed by 0.3 to 0.5 eV (20 to 35% of r²SCAN's mean gap), two each way, so a search can miss a lower form. In cells four times as large, relaxed again in r²SCAN at the lower cutoff and with no new search, 55 formation energies moved by 0.13 eV, and 39 levels by 0.12 (root mean squares; both about 9% of that gap). Those of charged added O, of two holes and of two trapped electrons moved by up to 0.5. At the same structures, 16 r²SCAN levels differed in VASP by 0.04 eV, and 47 formation energies by 0.08 (root mean squares; 3 and 6% of that gap).", "lab_check": "No energy or level of this defect in an amorphous film was compared with a measurement, so those and their trends with composition are unchecked. In crystals, the enthalpies of making ZnF₂ and GaF₃ from their metals' oxides and F₂, with O₂ given off, were compared with measured ones, at 298 K and with r²SCAN's harmonic modes. HSE06's were 2.5% off (0.05 eV for each F; a root mean square), within our bar of 0.2 eV, r²SCAN's and DD-PBE0's 3%, and HISS's 6%. HSE06's gap of amorphous InGaZnO₄ is 21% under measured ones, and DD-PBE0's and HISS's are 8 to 9% over.", "cell": {"atoms": "In72 O108", "side_Å": 13.55, "film's_density_g/cm³": 6.77}, "site": "cell 2, site 78, an O that was chosen at random, apart from its cell's others, though its defect then led to a lower form of the cell", "cell's_gap_eV": {"r²SCAN": 1.08, "HSE06": 2.03, "DD-PBE0": 2.66, "HISS": 2.92, "HSE06, relaxed": 2.08}, "calculated_static_permittivity_in_the_correction": 15.9, "charges": [{"charge": "−1", "starting_structures": "45", "it_is": "a fluoride ion", "its_anions": [{"atom": "F", "its_metals_(and_how_many_O_each_has)": "In at 2.13 Å (4 O), In at 2.24 Å (5 O), In at 2.63 Å (5 O)", "Bader_charge_e": -0.8}], "from_the_chosen_site_Å": 6.13, "film's_change": {"furthest_move": "O by 0.52 Å", "move_over_0.5_Å": "1 O"}, "atoms_within_3.5_Å_xyz": "F 0.00 0.00 0.00; In -1.50 -0.97 1.15; In 1.70 -1.37 0.49; O 2.54 0.60 0.33; In 1.49 1.82 -1.17; O 1.26 -1.90 -1.44; O -2.52 0.76 0.80; O 0.17 -2.41 1.46; O 0.21 2.90 0.12; In -0.09 -1.01 -2.74; O -0.17 1.38 2.62; O -1.99 -1.00 -1.96; O 0.81 0.81 -2.81; In 1.88 1.29 2.37; In -1.50 2.60 1.49", "its_own_atoms'_wavenumbers_cm⁻¹": [375, 306, 188], "formation_energy_eV": {"r²SCAN": -3.33, "HSE06": -3.22, "DD-PBE0": -3.51, "HISS": -3.94, "HSE06, relaxed": -3.26}, "of_which_the_images'_correction_in_r²SCAN_eV": 0.08, "to_add_for_a_free_energy_eV": {"against": "1 bar of F₂", "100 °C": 0.33, "250 °C": 0.45}}], "notes": ["Adding this defect and undoing it lowered the cell by 0.17 eV in r²SCAN, so the search began again from the lower cell, in which the chosen O may have moved, and all values are counted from that."], "note_on_the_runs": "A run of rough relaxations has up to four, with the time of all and the steps of the longest.", "run_times": ["rough r²SCAN relaxations of a search, in our DFT code, 28 runs (180 to 181 atoms): 79 to 3,020 s each on 4 vCPUs (AMD EPYC, Intel Xeon).", "relaxations with a learned potential, and not DFT, 2 runs (181 atoms): 7 s each on one shared H100.", "r²SCAN relaxation and single point, in our DFT code, 3 runs (180 to 181 atoms): 180 to 647 s each on 8 vCPUs (AMD EPYC, Intel Xeon).", "single points in HSE06, DD-PBE0, HISS, with the search for lower states, in our DFT code, 2 runs (180 to 181 atoms): 41 to 42 s each on one H100.", "HSE06 relaxation and single point, in our DFT code, 2 runs (180 to 181 atoms): 23 to 35 s each on one H100.", "r²SCAN force constants by finite differences, in our DFT code, 2 runs (180 to 181 atoms): 343 to 538 s each on 8 vCPUs (Intel Xeon).", "the molecule F₂ in each method, with its modes, in our DFT code (2 atoms): 136 s on 8 vCPUs (AMD EPYC).", "rough r²SCAN relaxations of a search, in our DFT code (180 atoms): 54 s on 8 vCPUs (AMD EPYC).", "single points in r²SCAN, HSE06, DD-PBE0, HISS, with the search for lower states, in our DFT code (180 atoms): 159 s on one H100.", "single points in HSE06, with the search for lower states, in our DFT code (180 atoms): 45 s on one H100."]}